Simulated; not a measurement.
{"material": "amorphous SiO₂/largely crystalline HfO₂ with an oxide layer of 75% Al and 25% Eu", "family": "dipole layers between amorphous silica and largely crystalline hafnia", "design": {"dopant": "Eu", "codopant": "Al", "share": 75}, "added_cations_1e14_per_cm2": {"Al": 5.44, "Eu": 1.81}, "method": "Learned potentials made this structure. NEP89 quenched the two films, and PET-MAD relaxed them, and then, with every mass set to 25 u, melted the middle of the stack at 5000 K, held it at 3200 K for 4.5 ps, cooled it to 1400 K in 9 ps and then to 100 K, and relaxed it. r²SCAN in VASP at 420 eV (PAW, Γ point, dipole correction) then relaxed it for up to 12 steps, towards 0.12 eV/Å. Atoms tagged 0 stayed where the potentials put them, and those tagged 2 moved as one body. A threshold shift is the vacuum step of a blank, which is the same stack with a layer of HfO₂, less this stack's. The learned potential is poor for open 4f shells, so it melted Y in place of Eu, and only the DFT relaxation tells the two apart. There Eu is trivalent, with its 4f electrons held in the core, so their levels are left out of the gap. Our DFT code has no PAW file of Eu, Gd or Yb with 4f in the core, so VASP calculated these cells. The undoped ones are our DFT code's.", "check_against_measurements": "This method missed its check: for six elements, differences between mean shifts were 0.32 V off, where 0.25 was allowed and predicting no change gives 0.44. That supports a large change's direction, and not its size. The other quantities are unchecked. Measured with Al alone, in other stacks: +40 mV for each 10¹⁴/cm² (Suarez-Segovia et al., IEEE Electron Device Letters), and +0.12 V for 0.56 nm of its oxide (Zheng et al., IEEE Transactions on Electron Devices, 2022). No measured shift was compared for Eu.", "limits": "There is no silicon channel, gate metal or fixed charge, and the layer was put at the interface by hand. The potentials have no explicit long-range electrostatics. PET-MAD's energies favour large dipoles more than r²SCAN's do, so it probably exaggerates differences between layers. The slab's free faces can set its gap. The melt's height is fixed by an assumed volume for each oxide, which the added thickness mostly repeats.", "note": "This is one small glass. Its step scatters from glass to glass by 0.6 to 1.2 V, depending on the layer, so only the mean of many is a prediction. A state's shares are of its weight inside VASP's PAW spheres, and another division would give other shares.", "zero_of_the_shifts": "The blank only adds HfO₂ to HfO₂, which should shift nothing, yet its vacuum step lies 0.26 ± 0.05 V from that of the stack with no layer, for an unknown cause. So the zero of these shifts is unsure by about that much, and those from the blank were mostly more negative than the measured ones.", "threshold_shift_of_all_cells_V": {"mean": 0.061, "standard_error": 0.088, "cells": 125, "mean_from_the_stack_with_no_layer": 0.329}, "r2SCAN": {"vacuum_step_hafnia_less_silica_eV": -2.169, "slab_gap_eV": 4.297, "highest_filled_state_shares": {"O": 0.98, "Si": 0.01, "Hf": 0.01, "Al": 0.0, "Eu": 0.01}, "lowest_empty_state_shares": {"O": 0.13, "Si": 0.0, "Hf": 0.87, "Al": 0.0, "Eu": 0.0}, "threshold_shift_V": 0.551, "largest_force_left_eV_per_angstrom": 0.379, "dopants": {"Al": {"effective_coordination_number": 4.18, "oxygen_bond_angstrom": 1.803, "share_of_its_oxygens_on_Si": 0.42, "share_of_its_oxygens_on_Hf": 0.53}, "Eu": {"effective_coordination_number": 5.51, "oxygen_bond_angstrom": 2.367, "share_of_its_oxygens_on_Si": 0.08, "share_of_its_oxygens_on_Hf": 0.75}}, "Si_O_Si_bridges": 43, "oxygens_on_one_Si": 10, "O_O_bonds": 0}, "structure_from_the_learned_potentials": {"cell_angstrom": [10.5, 10.5, 29.0], "elements": "O O O O Si O Si O O O O O Si O O Si Si Si O Si Si O O O Si O Si O O Si O O O Si O O O O O Si Si O O Si O O O O O Si Si O O O O O O Si Si O Si O O O Si Si O O Si O O Si O O Hf Hf O O O O O O O O O Hf Hf O Hf O Hf Hf Hf Hf O O Hf O Hf O O O O O O O O Hf Hf O Hf Hf Hf O O O Hf O O O O O O Hf O Hf O O O O O O Hf Hf O O O Hf O O O O Hf Hf O O O O O O O Al Eu O Al O Eu O Al Al O Al O Al", "tags": "10110000110111101011100100001110110111110001000101110100000011100101001011211212112221121211122221221211121222221122222121121111121221211112221211111111111111111111", "positions_angstrom": [[3.849, 8.264, 10.902], [8.443, 6.073, 8.039], [6.584, 5.3, 12.594], [4.438, 2.094, 13.267], [9.724, 2.888, 8.521], [2.887, 0.908, 8.225], [4.263, 3.494, 7.193], [10.034, 6.24, 6.029], [1.003, 9.111, 10.173], [4.929, 10.45, 11.725], [4.219, 4.968, 6.526], [9.429, 6.463, 10.631], [3.766, 1.746, 9.376], [5.381, 6.178, 10.341], [0.797, 5.637, 12.352], [7.697, 0.242, 6.05], [3.942, 2.944, 12.011], [8.454, 5.959, 6.406], [7.374, 1.121, 11.358], [2.412, 5.577, 12.33], [6.165, 4.952, 11.08], [3.634, 6.554, 8.388], [2.22, 6.694, 6.223], [10.001, 0.185, 11.685], [1.938, 1.7, 7.139], [7.77, 4.581, 5.816], [6.352, 8.117, 6.31], [4.83, 7.526, 6.166], [7.507, 4.714, 10.15], [6.078, 0.4, 10.692], [9.254, 2.474, 12.57], [3.028, 2.708, 6.437], [8.929, 8.868, 9.243], [8.833, 5.439, 9.505], [8.655, 2.882, 7.333], [9.315, 1.96, 9.821], [3.025, 6.558, 13.469], [5.2, 3.647, 11.22], [3.19, 1.981, 10.879], [8.995, 1.467, 11.35], [7.491, 9.409, 8.693], [9.236, 10.458, 5.607], [0.541, 7.594, 8.124], [0.65, 9.543, 11.683], [6.641, 9.567, 5.578], [3.904, 3.24, 8.785], [10.012, 4.357, 9.155], [6.656, 9.566, 10.034], [6.643, 8.289, 7.893], [3.919, 6.81, 10.036], [0.291, 4.839, 15.823], [7.886, 3.493, 14.961], [7.672, 0.173, 7.684], [0.067, 8.203, 12.388], [0.144, 10.117, 7.892], [0.609, 8.67, 5.723], [5.844, 3.1, 7.022], [0.024, 8.908, 8.972], [0.727, 7.261, 6.524], [7.322, 1.73, 5.498], [10.076, 6.66, 12.127], [3.32, 0.875, 15.613], [2.79, 5.957, 10.795], [1.306, 0.767, 5.966], [0.179, 10.134, 6.261], [3.712, 9.416, 12.097], [0.671, 2.4, 7.939], [9.383, 5.771, 15.948], [3.73, 6.478, 6.79], [7.495, 7.1, 5.764], [5.281, 1.166, 9.502], [7.357, 3.101, 6.404], [7.68, 4.05, 18.166], [7.383, 1.604, 18.984], [7.349, 7.009, 23.074], [1.189, 3.382, 19.296], [2.267, 10.217, 17.53], [8.497, 1.76, 23.502], [2.64, 6.905, 18.054], [8.823, 3.511, 21.689], [10.102, 10.357, 17.734], [5.254, 7.534, 17.722], [3.247, 5.256, 23.499], [0.85, 3.507, 21.496], [0.81, 8.759, 23.454], [0.907, 0.042, 19.316], [9.081, 5.343, 18.05], [8.498, 8.758, 23.502], [6.229, 3.199, 19.283], [6.098, 3.512, 21.489], [3.686, 5.179, 17.999], [3.568, 8.708, 18.219], [1.149, 6.976, 19.442], [7.35, 3.51, 23.075], [3.253, 8.763, 23.498], [6.057, 8.761, 23.443], [4.689, 8.762, 21.968], [0.304, 4.277, 17.401], [9.941, 8.76, 21.98], [3.252, 1.76, 23.498], [2.193, 5.135, 19.641], [3.569, 3.51, 21.681], [8.986, 8.623, 16.046], [10.129, 8.789, 19.87], [1.224, 6.221, 15.55], [3.573, 7.01, 21.689], [4.822, 10.377, 17.853], [4.688, 1.762, 21.968], [7.352, 0.008, 23.075], [0.808, 1.761, 23.456], [9.94, 1.761, 21.981], [2.102, 3.508, 23.079], [6.255, 0.002, 19.322], [7.319, 9.975, 17.484], [8.822, 7.013, 21.684], [6.052, 5.26, 23.446], [2.102, 7.01, 23.079], [6.099, 7.008, 21.487], [0.851, 7.012, 21.495], [2.267, 1.587, 19.262], [3.572, 0.012, 21.682], [0.821, 9.19, 15.404], [2.129, 8.793, 19.66], [2.107, 0.009, 23.08], [3.439, 8.318, 15.969], [6.227, 7.189, 19.401], [7.413, 8.854, 19.765], [10.352, 1.83, 19.828], [4.902, 1.693, 19.833], [0.805, 5.264, 23.447], [5.231, 5.224, 19.49], [8.495, 5.262, 23.498], [4.686, 5.259, 21.97], [3.605, 1.552, 17.663], [6.056, 1.762, 23.442], [4.854, 8.727, 19.884], [10.095, 5.31, 19.79], [7.579, 5.484, 14.251], [5.318, 2.758, 17.473], [8.825, 0.01, 21.689], [0.851, 0.009, 21.499], [6.1, 0.009, 21.489], [8.83, 8.776, 18.267], [9.936, 5.263, 21.974], [7.855, 6.899, 18.255], [9.244, 1.153, 15.314], [6.048, 0.437, 15.163], [2.897, 4.052, 12.557], [6.645, 6.917, 15.105], [0.219, 3.668, 14.779], [2.142, 9.935, 12.197], [10.403, 7.503, 15.955], [7.213, 1.765, 16.416], [3.894, 5.472, 16.115], [3.042, 6.663, 15.204], [2.731, 3.435, 17.785], [6.091, 8.757, 15.945], [4.013, 9.537, 13.739], [4.555, 0.711, 14.268], [2.476, 9.791, 15.709], [10.427, 7.278, 17.785], [9.341, 2.65, 14.289], [9.059, 6.365, 13.33], [9.906, 10.178, 15.955]]}, "structure_after_r2SCAN": {"cell_angstrom": [10.5, 10.5, 29.0], "elements": "O O O O Si O Si O O O O O Si O O Si Si Si O Si Si O O O Si O Si O O Si O O O Si O O O O O Si Si O O Si O O O O O Si Si O O O O O O Si Si O Si O O O Si Si O O Si O O Si O O Hf Hf O O O O O O O O O Hf Hf O Hf O Hf Hf Hf Hf O O Hf O Hf O O O O O O O O Hf Hf O Hf Hf Hf O O O Hf O O O O O O Hf O Hf O O O O O O Hf Hf O O O Hf O O O O Hf Hf O O O O O O O Al Eu O Al O Eu O Al Al O Al O Al", "tags": "10110000110111101011100100001110110111110001000101110100000011100101001011211212112221121211122221221211121222221122222121121111121221211112221211111111111111111111", "positions_angstrom": [[3.837, 8.118, 10.869], [8.443, 6.073, 8.039], [6.802, 5.162, 12.326], [4.128, 1.949, 13.265], [9.724, 2.888, 8.521], [2.887, 0.908, 8.225], [4.263, 3.494, 7.193], [10.034, 6.24, 6.029], [1.028, 9.158, 10.153], [4.807, 10.392, 11.624], [4.219, 4.968, 6.526], [9.102, 6.347, 10.737], [3.759, 1.732, 9.348], [5.246, 5.969, 10.342], [0.561, 5.485, 12.211], [7.697, 0.242, 6.05], [3.791, 2.834, 11.986], [8.454, 5.959, 6.406], [7.343, 1.015, 11.312], [2.182, 5.46, 12.168], [6.121, 4.745, 10.938], [3.634, 6.554, 8.388], [2.22, 6.694, 6.223], [10.006, 0.146, 11.695], [1.938, 1.7, 7.139], [7.77, 4.581, 5.816], [6.352, 8.117, 6.31], [4.83, 7.526, 6.166], [7.375, 4.507, 9.896], [6.017, 0.342, 10.658], [9.136, 2.447, 12.426], [3.028, 2.708, 6.437], [8.932, 8.874, 9.273], [8.732, 5.353, 9.478], [8.655, 2.882, 7.333], [9.3, 1.894, 9.761], [2.727, 6.46, 13.315], [5.146, 3.487, 11.308], [3.098, 1.901, 10.813], [8.957, 1.379, 11.261], [7.491, 9.409, 8.693], [9.236, 10.458, 5.607], [0.541, 7.594, 8.124], [0.641, 9.482, 11.678], [6.641, 9.567, 5.578], [3.904, 3.24, 8.785], [10.012, 4.357, 9.155], [6.607, 9.512, 10.012], [6.643, 8.289, 7.893], [3.837, 6.688, 10.009], [-0.061, 4.498, 15.638], [7.62, 3.257, 14.774], [7.672, 0.173, 7.684], [-0.023, 8.117, 12.243], [0.144, 10.117, 7.892], [0.609, 8.67, 5.723], [5.844, 3.1, 7.022], [0.024, 8.908, 8.972], [0.727, 7.261, 6.524], [7.322, 1.73, 5.498], [9.907, 6.606, 12.138], [2.85, 0.493, 15.37], [2.597, 5.899, 10.667], [1.306, 0.767, 5.966], [0.179, 10.134, 6.261], [3.722, 9.233, 12.05], [0.671, 2.4, 7.939], [8.969, 5.362, 15.702], [3.73, 6.478, 6.79], [7.495, 7.1, 5.764], [5.277, 1.166, 9.477], [7.357, 3.101, 6.404], [7.181, 3.642, 17.899], [6.796, 1.245, 18.675], [6.8, 6.583, 22.719], [0.62, 2.94, 18.984], [1.746, 9.882, 17.3], [7.948, 1.333, 23.147], [2.28, 6.434, 17.831], [8.274, 3.084, 21.334], [9.592, 9.953, 17.431], [4.825, 7.263, 17.355], [2.698, 4.829, 23.144], [0.3, 3.08, 21.141], [0.261, 8.332, 23.099], [0.38, -0.39, 19.0], [8.571, 4.963, 17.752], [7.949, 8.331, 23.147], [5.688, 2.854, 19.027], [5.549, 3.085, 21.134], [3.19, 4.557, 17.669], [3.07, 8.29, 17.9], [0.672, 6.533, 19.073], [6.8, 3.083, 22.72], [2.704, 8.336, 23.143], [5.508, 8.334, 23.088], [4.14, 8.335, 21.614], [-0.202, 3.919, 17.181], [9.392, 8.333, 21.625], [2.703, 1.333, 23.143], [1.682, 4.641, 19.291], [3.019, 3.083, 21.326], [8.459, 8.278, 15.724], [9.596, 8.392, 19.539], [0.791, 5.895, 15.313], [3.024, 6.584, 21.334], [4.311, 9.991, 17.55], [4.139, 1.335, 21.613], [6.803, -0.418, 22.72], [0.259, 1.334, 23.102], [9.391, 1.334, 21.626], [1.553, 3.082, 22.724], [5.761, -0.433, 18.974], [6.873, 9.619, 17.228], [8.272, 6.586, 21.328], [5.503, 4.834, 23.091], [1.553, 6.583, 22.724], [5.55, 6.582, 21.132], [0.302, 6.586, 21.14], [1.739, 1.182, 19.057], [3.023, -0.414, 21.327], [0.312, 8.892, 15.066], [1.589, 8.358, 19.305], [1.558, -0.418, 22.725], [2.874, 8.02, 15.725], [5.689, 6.79, 19.038], [6.89, 8.419, 19.43], [9.79, 1.396, 19.488], [4.355, 1.288, 19.478], [0.256, 4.837, 23.092], [4.696, 4.848, 19.209], [7.946, 4.836, 23.143], [4.137, 4.832, 21.616], [3.093, 1.177, 17.521], [5.507, 1.336, 23.087], [4.324, 8.309, 19.556], [9.567, 4.9, 19.482], [7.432, 5.245, 14.126], [4.595, 2.704, 17.345], [8.276, -0.417, 21.334], [0.302, -0.418, 21.144], [5.551, -0.418, 21.134], [8.334, 8.341, 17.94], [9.387, 4.836, 21.619], [7.348, 6.478, 17.956], [8.878, 0.862, 15.076], [5.679, 0.353, 15.11], [2.732, 3.97, 12.418], [6.249, 6.479, 14.887], [-0.035, 3.315, 14.617], [2.137, 9.737, 12.308], [9.807, 7.117, 15.355], [6.968, 1.567, 16.293], [3.366, 5.067, 15.85], [2.574, 6.367, 15.037], [2.048, 2.93, 17.387], [5.644, 8.486, 15.547], [4.203, 9.209, 13.636], [4.222, 0.52, 14.194], [1.909, 9.498, 15.527], [9.934, 6.876, 17.437], [9.056, 2.38, 14.134], [9.081, 6.477, 13.561], [9.403, 9.812, 15.665]]}, "run_times": ["melt and quench of 2 cells with the learned potential PET-MAD, 64 runs (164 atoms): 3,118 to 6,490 s each on 4 vCPUs (AMD EPYC).", "r²SCAN relaxation in VASP, 128 runs (164 atoms): 824 to 10,440 s each on 16 vCPUs (AMD EPYC, Intel Xeon).", "HSE06 single point in VASP, 4 runs (164 atoms): 1,146 to 2,116 s each on 16 vCPUs (AMD EPYC)."]}